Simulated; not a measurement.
{"formula": "Ni2Pd8Cu", "space_group": "C2/m", "property": "electric field gradients and quadrupole couplings", "method": {"name": "r²SCAN", "program": "our DFT code", "known_error": "In our tests on 74 crystals, none a known magnet or with a U, 83 quadrupole couplings lay typically 10% from the measured ones, but small ones can be far off, and in four salts with nearly degenerate d orbitals Fe's Mössbauer splittings were mostly 1.6 to 3 times too large."}, "notes": ["The gradients are for atoms at rest. Vzz is the tensor's principal value of largest size. A coupling is the size of eQVzz/h, for the isotope's tabulated quadrupole moment Q (Stone, IAEA, INDC(NDS)-0833, 2021). A site's number counts its element's sites in the structure's order.", "The gradient at Ni is less sure than the known error says. In our repeats of gradients over 0.3 × 10²¹ V/m² that passed our other checks, our DFT code's and VASP's sizes differed by over a quarter at 17 of 48 sites of Ni and 12 of 44 of Ir, against 4% of all others.", "The gradients are those of the magnetic state, whose order, uneven filling of the orbitals or slight distortion can give a site a gradient or an asymmetry that the structure's symmetry forbids. Where it makes a site's atoms differ, the largest is given. An NQR line leaves out the hyperfine field of that order, which would split it.", "The remaining notes are on the crystal's structure and ground state.", "r²SCAN can give a metal moments that are too large, or that the real one lacks, and can choose the wrong order."], "caution": "Some of these results are doubtful; see the notes after them.", "values": {"sites": {"Ni": {"Vzz_1e21_V_per_m2": 2.9, "asymmetry": 0.75, "isotope": "61Ni", "quadrupole_coupling_size_MHz": 11.4, "highest_NQR_line_MHz": 6.19}, "Pd1": {"Vzz_1e21_V_per_m2": -0.51, "asymmetry": 0.13, "isotope": "105Pd", "quadrupole_coupling_size_MHz": 8.12, "highest_NQR_line_MHz": 2.43}, "Pd2": {"Vzz_1e21_V_per_m2": -1.02, "asymmetry": 0.66, "isotope": "105Pd", "quadrupole_coupling_size_MHz": 16.3, "highest_NQR_line_MHz": 4.57}, "Pd3": {"Vzz_1e21_V_per_m2": -1.45, "asymmetry": 0.41, "isotope": "105Pd", "quadrupole_coupling_size_MHz": 23.1, "highest_NQR_line_MHz": 6.72}, "Pd4": {"Vzz_1e21_V_per_m2": 0.71, "asymmetry": 0.81, "isotope": "105Pd", "quadrupole_coupling_size_MHz": 11.3, "highest_NQR_line_MHz": 3.08}, "Cu": {"Vzz_1e21_V_per_m2": -0.13, "asymmetry": 0.67, "Vzz_axis": "at 25° to its shortest bond (to Pd)", "isotope": "63Cu", "quadrupole_coupling_size_MHz": 0.692, "highest_NQR_line_MHz": 0.371}}}, "structure": {"cell": {"a": 13.719, "b": 3.865, "c": 6.075, "beta": 106.4}, "sites": [["Ni", "4i", 0.2729, 0, 0.3611], ["Pd", "4i", 0.0968, 0, 0.4594], ["Pd", "4i", 0.181, 0, 0.9197], ["Pd", "4i", 0.3575, 0, 0.8016], ["Pd", "4i", 0.4543, 0, 0.2674], ["Cu", "2a", 0, 0, 0]], "relaxed_in": "r²SCAN", "starting_structure": "a calculated one from the Alexandria database"}, "ground_state": {"method": "r²SCAN", "program": "our DFT code", "energy_above_hull_meV_per_atom": 20, "magnetic_order": "ferromagnetic"}, "notes_on_the_results": {"notes": ["At Cu, a coarser mesh of k-points changes the gradient by 17%.", "By Löwdin's projections, Cu's d orbitals hold 9.77 electrons, and dxy + dx²−y² − (dxz + dyz)/2 − dz² is 0.00, with z along the axis of Vzz. These counts move charge from anions to cations, so they compare only between sites with like neighbours, and to about 0.03 electron. A positive imbalance makes Vzz more positive, but uneven p orbitals, which aren't counted, often outweigh it.", "The gradient at Pd1, Pd2, Pd3 and Pd4 is what is left of large parts that cancel. In our repeats of gradients over 0.3 × 10²¹ V/m² that passed our other checks, our DFT code's and VASP's sizes differed by over a quarter at 3 of 36 sites of Pd and 12 of 55 of Pt.", "At Ni, Pd1, Pd2, Pd3 and Pd4, a coarser mesh of k-points may change the gradient by up to a quarter, or by 0.04 × 10²¹ V/m² where it is small.", "Where the asymmetry is near 1, Vzz's sign and axis say little."]}, "run_times": {"this_property": ["Our DFT code, r²SCAN single point with electric field gradients, 2 runs (11 atoms, spin-polarised): 86 s (600 k-points) and 2.5 min (1,280 k-points) on 16 vCPUs (AMD EPYC).", "Our DFT code, r²SCAN single point (11 atoms, 640 k-points, spin-polarised): 90 s on 16 vCPUs (AMD EPYC).", "Together these used 87 vCPU-minutes."]}}